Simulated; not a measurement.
{"formula": "La4IrPtI2", "space_group": "P2/m", "property": "electric field gradients and quadrupole couplings", "method": {"name": "r²SCAN+rVV10", "program": "dft", "known_error": "These runs use's own PAW data, which differ from the ground state's."}, "notes": ["The gradients are for atoms at rest. Vzz is the tensor's principal value of largest size. A coupling is the size of eQVzz/h, for the isotope's tabulated quadrupole moment Q (Stone, IAEA, INDC(NDS)-0833, 2021). A site's number counts its element's sites in the structure's order.", "Spin–orbit coupling is left out, which can move the gradients at and beside Ir, Pt and I. In our tests it moved some heavy elements' by next to nothing, and Bi's in Bi₂Se₃ by over half."], "caution": "Some of these results are doubtful; see the notes after them.", "values": {"sites": {"La1": {"Vzz_1e21_V_per_m2": 1.73, "asymmetry": 0.64, "isotope": "139La", "quadrupole_coupling_size_MHz": 8.61, "highest_NQR_line_MHz": 1.76}, "La2": {"Vzz_1e21_V_per_m2": 0.94, "asymmetry": 0.88, "isotope": "139La", "quadrupole_coupling_size_MHz": 4.7, "highest_NQR_line_MHz": 0.924}, "Ir": {"Vzz_1e21_V_per_m2": -15.3, "asymmetry": 0.85, "Vzz_axis": "at 75° to its shortest bond (to La)", "isotope": "191Ir", "quadrupole_coupling_size_MHz": 303, "highest_NQR_line_MHz": 169}, "Pt": {"Vzz_1e21_V_per_m2": null}, "I1": {"Vzz_1e21_V_per_m2": 7.82, "asymmetry": 0.34, "isotope": "127I", "quadrupole_coupling_size_MHz": 130, "highest_NQR_line_MHz": 38.2}, "I2": {"Vzz_1e21_V_per_m2": 6.37, "asymmetry": 0.13, "isotope": "127I", "quadrupole_coupling_size_MHz": 106, "highest_NQR_line_MHz": 31.7}}}, "structure": {"cell": {"a": 7.352, "b": 4.282, "c": 8.509, "beta": 106.61}, "sites": [["La", "2m", 0.2617, 0, 0.8123], ["La", "2n", 0.2255, 0.5, 0.1878], ["Ir", "1a", 0, 0, 0], ["Pt", "1e", 0.5, 0.5, 0], ["I", "1f", 0, 0.5, 0.5], ["I", "1g", 0.5, 0, 0.5]], "relaxed_in": "r²SCAN+rVV10", "starting_structure": "a calculated one from the Alexandria database"}, "ground_state": {"method": "r²SCAN+rVV10", "program": "dft", "energy_above_hull_meV_per_atom": 0, "magnetic_order": "none"}, "notes_on_the_results": {"notes": ["In 10²¹ V/m², Vzz comes out as −13.0 (asymmetry 0.62) at Pt. That isn't given as a value, since it's what is left of large parts that cancel, on which our codes have disagreed.", "By Löwdin's projections in the DFT code, Ir's d orbitals hold 8.07 electrons, and dxy + dx²−y² − (dxz + dyz)/2 − dz² is −0.03, with z along the axis of Vzz. These counts move charge from anions to cations, so they compare only between sites with like neighbours, and to about 0.03 electron. A positive imbalance makes Vzz more positive, but uneven p orbitals, which aren't counted, often outweigh it.", "The gradient at Ir is less sure than the known error says.", "At La1, La2, I1 and I2, a coarser mesh of k-points may change the gradient by up to a quarter, or by 0.04 × 10²¹ V/m² where it is small.", "Where the asymmetry is near 1, Vzz's sign and axis say little."]}, "run_times": {"this_property": ["r²SCAN+rVV10 single point with electric field gradients (8 atoms, 1,560 k-points): 1.9 min on 16 vCPUs (Intel Xeon).", "r²SCAN+rVV10 single point with electric field gradients on a coarser k-mesh as a check (8 atoms, 756 k-points): 48 s on 4 vCPUs (AMD EPYC).", "r²SCAN+rVV10 single point (8 atoms, 336 k-points): 29 s on 16 vCPUs (Intel Xeon).", "Together these used 42 vCPU-minutes."]}}